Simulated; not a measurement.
{"formula": "Sc2Pd5Cu", "space_group": "Pbam", "property": "electric field gradients and quadrupole couplings", "method": {"name": "r²SCAN", "program": "our DFT code", "known_error": "In our tests on 74 crystals, 83 quadrupole couplings of various elements lay typically 10% from the measured ones, and within 25% four times in five, though small ones can be far off."}, "notes": ["The gradients are for atoms at rest. Vzz is the tensor's principal value of largest size. A coupling is the size of eQVzz/h, for the isotope's tabulated quadrupole moment Q (Stone, IAEA, INDC(NDS)-0833, 2021). A site's number counts its element's sites in the structure's order."], "caution": "Some of these results are doubtful; see the notes after them.", "values": {"sites": {"Sc": {"Vzz_1e21_V_per_m2": -0.27, "asymmetry": 0.12, "isotope": "45Sc", "quadrupole_coupling_size_MHz": 1.44, "highest_NQR_line_MHz": 0.309}, "Pd1": {"Vzz_1e21_V_per_m2": -9.9, "asymmetry": 0.25, "isotope": "105Pd", "quadrupole_coupling_size_MHz": 158, "highest_NQR_line_MHz": 46.8}, "Pd2": {"Vzz_1e21_V_per_m2": -9.42, "asymmetry": 0.11, "isotope": "105Pd", "quadrupole_coupling_size_MHz": 150, "highest_NQR_line_MHz": 45.0}, "Pd3": {"Vzz_1e21_V_per_m2": -9.8, "asymmetry": 0.14, "isotope": "105Pd", "quadrupole_coupling_size_MHz": 156, "highest_NQR_line_MHz": 46.7}, "Cu": {"Vzz_1e21_V_per_m2": -3.24, "asymmetry": 0.49, "Vzz_axis": "at 48° to its shortest bond (to Pd)", "isotope": "63Cu", "quadrupole_coupling_size_MHz": 17.2, "highest_NQR_line_MHz": 8.95}}}, "structure": {"cell": {"a": 5.549, "b": 11.045, "c": 3.99}, "sites": [["Sc", "4g", 0.2257, 0.13, 0], ["Pd", "2b", 0, 0, 0.5], ["Pd", "4g", 0.2228, 0.3835, 0], ["Pd", "4h", 0.0282, 0.7456, 0.5], ["Cu", "2d", 0, 0.5, 0.5]], "relaxed_in": "r²SCAN", "starting_structure": "a guess, made by putting other elements into another crystal's structure, and relaxing or resizing it with learned potentials"}, "ground_state": {"method": "r²SCAN", "program": "our DFT code", "energy_above_hull_meV_per_atom": 0, "magnetic_order": "none"}, "notes_on_the_results": {"notes": ["By Löwdin's projections, Cu's d orbitals hold 9.75 electrons, and dxy + dx²−y² − (dxz + dyz)/2 − dz² is −0.02, with z along the axis of Vzz. These counts move charge from anions to cations, so they compare only between sites with like neighbours, and to about 0.03 electron. A positive imbalance makes Vzz more positive, but uneven p orbitals, which aren't counted, often outweigh it.", "The gradient at Pd1, Pd2 and Pd3 is what is left of large parts that cancel. In our repeats of gradients over 0.3 × 10²¹ V/m² that passed our other checks, our DFT code's and VASP's sizes differed by over a quarter at 3 of 36 sites of Pd and 12 of 55 of Pt.", "At Sc, Pd1, Pd2 and Pd3, a coarser mesh of k-points may change the gradient by up to a quarter, or by 0.04 × 10²¹ V/m² where it is small."]}, "run_times": {"this_property": ["Our DFT code, r²SCAN single point with electric field gradients, 2 runs (16 atoms): 32 s (378 k-points) and 50 s (704 k-points) on 16 vCPUs (Intel Xeon).", "Our DFT code, r²SCAN single point (16 atoms, 378 k-points): 37 s on 16 vCPUs (Intel Xeon).", "Together these used 32 vCPU-minutes."]}}